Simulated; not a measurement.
{"formula": "Cs2CdGe3Se8", "space_group": "P2_12_12_1", "property": "the band gap in LAK, TASK, mTASK or HLE17, semilocal stand-ins for a hybrid", "method": {"name": "a meta-GGA made for gaps, starting from the crystal as relaxed in r²SCAN+rVV10", "program": "VASP 6.6.1", "settings": {"functional": "TASK"}, "run_in": "TASK", "in_general": "Each meta-GGA is self-consistent on the ground state's structure and magnetic order, without spin–orbit coupling. Against measured gaps, our mean signed errors for s–p semiconductors and for insulators over 4.5 eV were: TASK +0.1 and −0.5 eV, mTASK +0.4 and +0.5, LAK −0.2 and −2.4, HLE17 −0.3 and −1.7, and r²SCAN −0.6 and −2.5. All were low for oxides with empty d shells, and TASK averaged −0.7 in oxides and fluorides. VASP gives the levels, and our own scripts find the band edges. Any check in GPAW calls Libxc through a wrapper of our own for LAK and HLE17, and makes some of its PAW files afresh."}, "values": {"band_gap_in_TASK_in_eV": 2.4, "excess_of_the_least_direct_gap_over_the_band_gap_in_TASK_in_eV": 0}, "structure": {"cell": {"a": 7.716, "b": 12.597, "c": 17.847}, "sites": [["Cs", "4a", 0.2307, 0.1874, 0.3472], ["Cs", "4a", 0.2446, 0.1187, 0.9492], ["Cd", "4a", 0.0176, 0.0014, 0.6534], ["Ge", "4a", 0.0178, 0.5272, 0.3452], ["Ge", "4a", 0.2368, 0.5532, 0.675], ["Ge", "4a", 0.2412, 0.5633, 0.0167], ["Se", "4a", 0.0049, 0.9121, 0.2635], ["Se", "4a", 0.0005, 0.401, 0.4477], ["Se", "4a", 0.0065, 0.1279, 0.7717], ["Se", "4a", 0.0138, 0.1275, 0.5341], ["Se", "4a", 0.2177, 0.3687, 0.6408], ["Se", "4a", 0.2246, 0.1361, 0.1509], ["Se", "4a", 0.2317, 0.3785, 0.0496], ["Se", "4a", 0.2409, 0.365, 0.8414]], "relaxed_in": "r²SCAN+rVV10", "starting_structure": "a measured one from the Crystallography Open Database"}, "notes_on_the_results": {"notes": ["Band gap in TASK, by VASP, on the structure that r²SCAN+rVV10 gave: 2.40 eV, direct, at a point near k = (0, 0.33, 0). Here k is in the reciprocal axes of the conventional cell.", "Band gap in r²SCAN+rVV10 itself, by our DFT code in the ground state: 1.83 eV, indirect, from a point near k = (0, 0.31, 0) to Γ."]}, "run_times": {"this_calculation": ["VASP, TASK ground state and band-edge search (56 atoms, 8 k-points): 2.4 h on 60 vCPUs (Intel Xeon)."]}}